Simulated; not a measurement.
{"formula": "BaAl2Ge2O8", "space_group": "C2/c", "property": "point defect", "of": {"defect": "Ge on Al's site", "site": ["Al", "8f", 0.0769, 0.1308, 0.5255]}, "method": {"name": "DD-RSH-CAM supercell at one k-point, with the atoms held where r²SCAN left them after a search in PBEsol, and corrected for its size", "program": "VASP 6.6.1, with our DFT code for the band gap and the permittivities, and pydefect 0.10.1 for the correction", "known_error": "This sort of defect wasn't checked systematically, but donors' levels deeper than 0.1 eV were 0.4 eV from measured ones on average, and anion vacancies' 0.2 eV."}, "notes": ["Charges from +1 to −1 were calculated, in a supercell of 104 atoms whose images lie 12.1 Å apart. There, at one mean-value k-point, away from Γ, VASP relaxed eleven defect structures with PBEsol, and then, with r²SCAN, the best at each charge that the defect held. A relaxation stops, often at its first step in the second functional, once it is predicted to gain under 4 meV more in the first or 8 meV in the second, and that gain is counted. One that runs out of steps may have up to 50 meV left. The size correction (after Kumagai and Oba) uses a static permittivity of 6.1 to 9.1 by axis. Of two sites it is on the one that is lowest at a charge of +1, by 0.05 eV in PBEsol. Its other charges were started only there, and on another site its levels may differ.", "Only the nearest neighbours are listed, so longer bonds may be left out.", "In our tests on nine oxides of Zn, Cd or main-group metals, DD-RSH-CAM's gap was always wider than the measured one, by 0.7 eV on average. So this gap may be too wide, and levels may lie nearer one edge or both than is given.", "The remaining notes are on the crystal's structure and ground state.", "A real form can lie above another if it is made at high pressure or temperature. DFT can also misrank two forms, as r²SCAN puts rutile above anatase, and hcp Co above bcc.", "The gap in r²SCAN is typically 20 to 30% too narrow, by our tests."], "caution": "Some of these results are doubtful; see the notes after them.", "values": {"host_band_gap_eV": 8.58, "stable_charges": [1, -1], "transition_levels": [{"charges": "+1/-1", "above_valence_band_eV": 7.0, "below_conduction_band_eV": 1.57}]}, "structure": {"cell": {"a": 13.64, "b": 13.405, "c": 8.829, "beta": 100.95}, "sites": [["Ba", "8f", 0.1843, 0.2497, 0.2112], ["Al", "8f", 0.0769, 0.1308, 0.5255], ["Al", "8f", 0.1367, 0.4305, 0.8914], ["Ge", "8f", 0.0769, 0.3677, 0.5228], ["Ge", "8f", 0.1389, 0.0693, 0.8946], ["O", "8f", 0.0518, 0.3742, 0.9916], ["O", "8f", 0.0524, 0.1238, 0.9919], ["O", "8f", 0.1053, 0.2489, 0.4606], ["O", "8f", 0.1226, 0.4408, 0.3889], ["O", "8f", 0.1267, 0.059, 0.3921], ["O", "8f", 0.142, 0.1192, 0.7142], ["O", "8f", 0.1425, 0.3809, 0.7107], ["O", "8f", 0.249, 0.3826, 0.9987]], "relaxed_in": "r²SCAN", "starting_structure": "a measured one from the Crystallography Open Database"}, "ground_state": {"method": "r²SCAN", "program": "our DFT code", "energy_above_hull_meV_per_atom": 8, "magnetic_order": "none"}, "notes_on_the_results": {"notes": ["VASP then ran DD-RSH-CAM on three of the defect's structures and on the perfect cell, with the atoms held. Those are the states that were stable in r²SCAN or might become so, and the hybrid hasn't tested any other charge. The valence-band top is the perfect cell's highest level, moved by r²SCAN's step from its k-point to the true top, and the gap of 8.6 eV is DD-RSH-CAM's by our DFT code. DD-RSH-CAM's share of exact exchange falls from 100% at short range to 37% at long range, which is the inverse of the crystal's electronic permittivity, and is half way between at 0.4 Å.", "As the Fermi level rises through the gap, the defect's charge goes from +1 to −1. (+1/−1) lies 7.00 eV above the valence-band top and 1.57 eV below the conduction-band bottom. It takes more than one electron at once (negative U), and there the charge 0 lies 0.23 eV higher.", "Counting from the valence-band top, the study from r²SCAN's energies, in HSE06's gap of 5.9 eV, has (+1/−1) at 4.59 eV. That puts (+1/−1) 1.33 eV below HSE06's conduction-band bottom.", "At a charge of +1, it has 4 O at 1.77 Å, where Al had 4 O at 1.75 Å. At a charge of −1, it has 3 O at 1.91 Å, where Al had 4 O at 1.75 Å (of which 1 O is now 2.65 Å away), and lies 0.4 Å off the site, and 2 O atoms have moved 0.8 to 1.0 Å off their sites.", "At a charge of +1, DD-RSH-CAM leaves a force of 1.3 eV/Å, net of any in the perfect cell, on an atom, so that state might gain up to some tenths of an eV by relaxing.", "The remaining notes are on the crystal's structure and ground state.", "The crystal lies 8 meV per atom above another structure of this formula, one built by analogy with a form of BaAl₂Si₂O₈, in space group P2_1/c."]}, "run_times": {"this_property": ["Our DFT code, r²SCAN DFPT permittivity and Born charges with their ground state (52 atoms, 12 k-points, further k-points of its own for the field's response): 54 s on 16 vCPUs (AMD EPYC).", "Our DFT code, RPA@r²SCAN dielectric matrix at one q-point with its ground state (52 atoms, 1 k-point, 3,306 empty bands, 100 eV screening cutoff): 3.0 min on 16 vCPUs (AMD EPYC).", "Our DFT code, DD-RSH-CAM single point (52 atoms, 8 k-points): 3.6 min on 32 vCPUs (AMD EPYC).", "Our DFT code, r²SCAN single point (52 atoms, 12 k-points): 11 s on 16 vCPUs (AMD EPYC).", "Our DFT code, HSE06 single point (52 atoms, 8 k-points): 2.9 min on 32 vCPUs (AMD EPYC).", "Our DFT code, r²SCAN single point with band energies (52 atoms, 30 k-points, bands at 4 k-points): 19 s on 16 vCPUs (AMD EPYC).", "Our DFT code, r²SCAN DFPT Γ-point phonons, permittivity and Born charges with their ground state (52 atoms, 12 k-points, further k-points of its own for the field's response): 3.9 min on 16 vCPUs (AMD EPYC).", "pydefect, finite-size charge corrections, 12 runs: 2 s each on 4 vCPUs, summing to 24 s.", "Its runs, timed or not, include those on the perfect crystal, and the semilocal search for the defect's structures."]}}